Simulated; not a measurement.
{"series": "Responses to fields and strains: Fluorite oxides with 2 La on cation sites and 2 Ta on cation sites, in a cell of 32 formula units, as a (001) film at +2% strain", "what_changes": "the host", "about": "These values are gathered from the members' own records, and the series may have further members that aren't given here. A pair of members is compared in the methods that have both. The methods disagree on it if two put it in opposite orders, each by more than any stated margin, and it's otherwise too close to tell if one is within that margin. Signs are counted likewise. A percentage is null where the mean size is within the margin. Agreement between methods doesn't show that they're right.", "quantities": [{"quantity": "the polar phase's static permittivity normal to the film", "methods_and_checks": ["DFT, for one domain at 0 K, from structures that the learned potential PET-MAD proposed. Each functional has its own relaxations. Against measurements, the static permittivity of stress-free cells in r²SCAN+rVV10 had errors of −31 to +145% (8 values) in HfO2 and its alloys and −11 to +27% (6 values) in ZrO2 and its alloys."], "members": [{"member": "Hf0.5Zr0.5O2", "r²SCAN+rVV10": 29.0, "r²SCAN": 33.0, "PBEsol": 29.9, "LDA": 27.0}, {"member": "HfO2", "r²SCAN+rVV10": 26.0, "r²SCAN": 28.8, "PBEsol": 27.2, "LDA": 24.6}, {"member": "ZrO2", "r²SCAN+rVV10": 32.3, "r²SCAN": 35.6, "PBEsol": 32.7, "LDA": 29.4}], "agreement": {"margin": 0.3, "all methods": {"on_each_member's_sign": {"agree": 3, "disagree": 0}, "on_each_pair's_order": {"agree": 3, "disagree": 0}}, "r²SCAN against r²SCAN+rVV10": {"on_each_member's_sign": {"agree": 3, "disagree": 0}, "on_each_pair's_order": {"agree": 3, "disagree": 0}, "mean_difference": 3.37, "mean_absolute_difference_as_percent_of_the_mean_size": 11.6, "mean_absolute_difference_in_changes_between_members_as_percent_of_their_mean_size": 19.0}, "PBEsol against r²SCAN+rVV10": {"on_each_member's_sign": {"agree": 3, "disagree": 0}, "on_each_pair's_order": {"agree": 3, "disagree": 0}, "mean_difference": 0.833, "mean_absolute_difference_as_percent_of_the_mean_size": 2.9, "mean_absolute_difference_in_changes_between_members_as_percent_of_their_mean_size": 12.7}, "LDA against r²SCAN+rVV10": {"on_each_member's_sign": {"agree": 3, "disagree": 0}, "on_each_pair's_order": {"agree": 3, "disagree": 0}, "mean_difference": -2.1, "mean_absolute_difference_as_percent_of_the_mean_size": 7.2, "mean_absolute_difference_in_changes_between_members_as_percent_of_their_mean_size": 23.8}}}, {"quantity": "the polar phase's e33, in C/m²", "methods_and_checks": ["DFT, for one domain at 0 K, from structures that the learned potential PET-MAD proposed. Each functional has its own relaxations. Signs are for an axis along the polarisation, as counted from the fluorite structure. This quantity wasn't checked against measurements in HfO2 or ZrO2."], "members": [{"member": "Hf0.5Zr0.5O2", "r²SCAN+rVV10": -2.5, "r²SCAN": -3.13, "PBEsol": -2.34, "LDA": -2.34}, {"member": "HfO2", "r²SCAN+rVV10": -2.34, "r²SCAN": -2.69, "PBEsol": -2.24, "LDA": -2.2}, {"member": "ZrO2", "r²SCAN+rVV10": -2.62, "r²SCAN": -2.76, "PBEsol": -2.41, "LDA": -2.5}], "agreement": {"margin": 0.015, "all methods": {"on_each_member's_sign": {"agree": 3, "disagree": 0}, "on_each_pair's_order": {"agree": 2, "disagree": 1}}, "r²SCAN against r²SCAN+rVV10": {"on_each_member's_sign": {"agree": 3, "disagree": 0}, "on_each_pair's_order": {"agree": 2, "disagree": 1}, "mean_difference": -0.373, "mean_absolute_difference_as_percent_of_the_mean_size": 15.0, "mean_absolute_difference_in_changes_between_members_as_percent_of_their_mean_size": 175.0}, "PBEsol against r²SCAN+rVV10": {"on_each_member's_sign": {"agree": 3, "disagree": 0}, "on_each_pair's_order": {"agree": 3, "disagree": 0}, "mean_difference": 0.157, "mean_absolute_difference_as_percent_of_the_mean_size": 6.3, "mean_absolute_difference_in_changes_between_members_as_percent_of_their_mean_size": 39.3}, "LDA against r²SCAN+rVV10": {"on_each_member's_sign": {"agree": 3, "disagree": 0}, "on_each_pair's_order": {"agree": 3, "disagree": 0}, "mean_difference": 0.14, "mean_absolute_difference_as_percent_of_the_mean_size": 5.6, "mean_absolute_difference_in_changes_between_members_as_percent_of_their_mean_size": 14.3}}}, {"quantity": "the polar phase's d33 with its plane clamped, in pm/V", "methods_and_checks": ["DFT, for one domain at 0 K, from structures that the learned potential PET-MAD proposed. Each functional has its own relaxations. Signs are for an axis along the polarisation, as counted from the fluorite structure. This quantity wasn't checked against measurements in HfO2 or ZrO2."], "members": [{"member": "Hf0.5Zr0.5O2", "note": "Its own record lists a doubt. The polar phase's softest strain has a modulus of 54 GPa in r²SCAN+rVV10, 16 GPa in r²SCAN, 51 GPa in PBEsol and 67 GPa in LDA, so the constants d that involve it are uncertain.", "r²SCAN+rVV10": -7.72, "r²SCAN": -14.55, "PBEsol": -7.45, "LDA": -7.24}, {"member": "HfO2", "note": "Its own record lists a doubt. The polar phase's softest strain has a modulus of 60 GPa in r²SCAN+rVV10, 37 GPa in r²SCAN, 55 GPa in PBEsol and 71 GPa in LDA, so the constants d that involve it are uncertain.", "r²SCAN+rVV10": -6.97, "r²SCAN": -8.39, "PBEsol": -6.92, "LDA": -6.53}, {"member": "ZrO2", "note": "Its own record lists a doubt. The polar phase's softest strain has a modulus of 51 GPa in r²SCAN+rVV10, 28 GPa in r²SCAN, 50 GPa in PBEsol and 65 GPa in LDA, so the constants d that involve it are uncertain.", "r²SCAN+rVV10": -8.23, "r²SCAN": -10.31, "PBEsol": -7.75, "LDA": -7.95}], "agreement": {"margin": 0.05, "all methods": {"on_each_member's_sign": {"agree": 3, "disagree": 0}, "on_each_pair's_order": {"agree": 2, "disagree": 1}}, "r²SCAN against r²SCAN+rVV10": {"on_each_member's_sign": {"agree": 3, "disagree": 0}, "on_each_pair's_order": {"agree": 2, "disagree": 1}, "mean_difference": -3.44, "mean_absolute_difference_as_percent_of_the_mean_size": 45.1, "mean_absolute_difference_in_changes_between_members_as_percent_of_their_mean_size": 429.4}, "PBEsol against r²SCAN+rVV10": {"on_each_member's_sign": {"agree": 3, "disagree": 0}, "on_each_pair's_order": {"agree": 3, "disagree": 0}, "mean_difference": 0.267, "mean_absolute_difference_as_percent_of_the_mean_size": 3.5, "mean_absolute_difference_in_changes_between_members_as_percent_of_their_mean_size": 34.1}, "LDA against r²SCAN+rVV10": {"on_each_member's_sign": {"agree": 3, "disagree": 0}, "on_each_pair's_order": {"agree": 3, "disagree": 0}, "mean_difference": 0.4, "mean_absolute_difference_as_percent_of_the_mean_size": 5.2, "mean_absolute_difference_in_changes_between_members_as_percent_of_their_mean_size": 15.9}}}, {"quantity": "the tetragonal phase's static permittivity normal to the film, with its fourfold axis in the film's plane", "methods_and_checks": ["DFT, for one domain at 0 K, from structures that the learned potential PET-MAD proposed. Each functional has its own relaxations. Against measurements, the static permittivity of stress-free cells in r²SCAN+rVV10 had errors of −31 to +145% (8 values) in HfO2 and its alloys and −11 to +27% (6 values) in ZrO2 and its alloys."], "members": [{"member": "Hf0.5Zr0.5O2", "note": "In every method the tetragonal cell has distorted with the cell's own period, and only 0% of the Hf and Zr that could have eight bonds keep them. That can halve its permittivity.", "r²SCAN+rVV10": 21.6, "LDA": 22.3}, {"member": "ZrO2", "note": "In every method the tetragonal cell has distorted with the cell's own period, and only 43 to 50% of the Hf and Zr that could have eight bonds keep them. That can halve its permittivity.", "r²SCAN+rVV10": 57.2, "PBEsol": 52.5, "LDA": 43.8}], "agreement": {"margin": 0.4, "all methods": {"on_each_member's_sign": {"agree": 2, "disagree": 0}, "on_each_pair's_order": {"agree": 1, "disagree": 0}}, "LDA against r²SCAN+rVV10": {"on_each_member's_sign": {"agree": 2, "disagree": 0}, "on_each_pair's_order": {"agree": 1, "disagree": 0}, "mean_difference": -6.35, "mean_absolute_difference_as_percent_of_the_mean_size": 17.9, "mean_absolute_difference_in_changes_between_members_as_percent_of_their_mean_size": 39.6}}}, {"quantity": "the monoclinic phase's static permittivity normal to the film, with its long axis (when stress-free) in the film's plane and its twofold axis in the film's plane", "methods_and_checks": ["DFT, for one domain at 0 K, from structures that the learned potential PET-MAD proposed. Each functional has its own relaxations. Against measurements, the static permittivity of stress-free cells in r²SCAN+rVV10 had errors of −31 to +145% (8 values) in HfO2 and its alloys and −11 to +27% (6 values) in ZrO2 and its alloys."], "members": [{"member": "Hf0.5Zr0.5O2", "r²SCAN+rVV10": 24.1, "r²SCAN": 24.8, "PBEsol": 24.5, "LDA": 23.1}, {"member": "HfO2", "r²SCAN+rVV10": 22.7, "r²SCAN": 23.3, "PBEsol": 23.3, "LDA": 22.1}, {"member": "ZrO2", "r²SCAN+rVV10": 25.2, "r²SCAN": 25.8, "PBEsol": 25.5, "LDA": 24.0}], "agreement": {"margin": 0.2, "all methods": {"on_each_member's_sign": {"agree": 3, "disagree": 0}, "on_each_pair's_order": {"agree": 3, "disagree": 0}}, "r²SCAN against r²SCAN+rVV10": {"on_each_member's_sign": {"agree": 3, "disagree": 0}, "on_each_pair's_order": {"agree": 3, "disagree": 0}, "mean_difference": 0.633, "mean_absolute_difference_as_percent_of_the_mean_size": 2.6, "mean_absolute_difference_in_changes_between_members_as_percent_of_their_mean_size": 4.0}, "PBEsol against r²SCAN+rVV10": {"on_each_member's_sign": {"agree": 3, "disagree": 0}, "on_each_pair's_order": {"agree": 3, "disagree": 0}, "mean_difference": 0.433, "mean_absolute_difference_as_percent_of_the_mean_size": 1.8, "mean_absolute_difference_in_changes_between_members_as_percent_of_their_mean_size": 12.0}, "LDA against r²SCAN+rVV10": {"on_each_member's_sign": {"agree": 3, "disagree": 0}, "on_each_pair's_order": {"agree": 3, "disagree": 0}, "mean_difference": -0.933, "mean_absolute_difference_as_percent_of_the_mean_size": 3.9, "mean_absolute_difference_in_changes_between_members_as_percent_of_their_mean_size": 24.0}}}]}